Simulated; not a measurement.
{"formula": "RaCo2N2", "space_group": "I4/mcm", "property": "magnetic ordering temperature, exchange couplings and magnons", "method": {"name": "r²SCAN linear response, with a classical Monte Carlo", "program": "The DFT code and UppASD 6.0.2"}, "notes": ["The spins are turned slightly, with all the electrons free to relax, and the energy is mapped on E = −Σ J e·e over pairs of unit vectors, so a positive J favours parallel spins.", "The model leaves out anisotropy, which can hold a collinear order against a small gain.", "The Curie–Weiss temperature is much rougher than an ordering temperature, and can have the wrong sign where couplings compete.", "A coupling's neighbours are the number of such pairs that an atom of its first site has, on average.", "The values leave out spin–orbit coupling.", "The remaining notes are on the crystal's structure and ground state.", "One compound that might be among its lowest competing phases, RaCoN (structure by analogy, space group Pnma, with 60 atoms in its primitive cell), went uncalculated, so the energy above the hull may be too low.", "Nearly all the compounds of Ra from which the hull is built are copies of like elements' compounds, so a missing competing phase is likelier than usual.", "r²SCAN puts the magnetic metals Cr, Fe and Co too low in energy beside many of their compounds, so this crystal's energy above the hull may be too high."], "caution": "Some of these results are doubtful; see the notes after them.", "values": {"neel_temperature_K": null, "mean_field_temperature_K": null, "curie_weiss_temperature_K": -1260, "model_keeps_the_order": false, "magnon_bandwidth_meV": null, "mean_spins_with_what_they_induce_μB": {"Co": 0.6}, "chief_couplings": [{"pair": "Co–Co", "distance_Å": 2.26, "neighbours": 1, "spins": "opposed", "J_meV": -46.9}, {"pair": "Co–Co", "distance_Å": 3.36, "neighbours": 4, "spins": "half opposed", "J_meV": -32.7}, {"pair": "Co–Co", "distance_Å": 4.75, "neighbours": 2, "spins": "opposed", "J_meV": -21.3}, {"pair": "Co–Co", "distance_Å": 5.54, "neighbours": 2, "spins": "parallel", "J_meV": -3.4}, {"pair": "Co–Co", "distance_Å": 5.54, "neighbours": 2, "spins": "opposed", "J_meV": -1.7}, {"pair": "Co–Co", "distance_Å": 6.07, "neighbours": 4, "spins": "parallel", "J_meV": -7.3}, {"pair": "Co–Co", "distance_Å": 6.32, "neighbours": 1, "spins": "opposed", "J_meV": -23.8}, {"pair": "Co–Co", "distance_Å": 7.84, "neighbours": 2, "spins": "opposed", "J_meV": -2.6}, {"pair": "Co–Co", "distance_Å": 7.84, "neighbours": 8, "spins": "half opposed", "J_meV": -0.1}, {"pair": "Co–Co", "distance_Å": 8.58, "neighbours": 2, "spins": "parallel", "J_meV": -6.1}, {"pair": "Co–Co", "distance_Å": 8.58, "neighbours": 2, "spins": "parallel", "J_meV": -0.3}]}, "structure": {"cell": {"a": 6.069, "c": 9.389}, "sites": [["Ra", "4a", 0, 0, 0.25], ["Co", "8h", 0.1317, 0.6317, 0], ["N", "8h", 0.336, 0.836, 0]], "relaxed_in": "r²SCAN", "starting_structure": "a guess, made by putting other elements into another crystal's structure, with its cell estimated from like compounds, by learned potentials and a fit to DFT's volumes"}, "ground_state": {"method": "r²SCAN", "program": "dft", "energy_above_hull_meV_per_atom": 22, "magnetic_order": "antiferromagnetic"}, "notes_on_the_results": {"notes": ["The state that began with all its spins parallel has lost its moments, and lies 4.7 meV per spin above this order in r²SCAN, which is far less than parallel spins do in the model. So its spins don't follow the model, and none of these values can be relied on.", "In this calculation it is a metal.", "All of one atom's couplings add up to: Co +87.2 meV. In such a sum each counts as positive where it favours this order. The model fades them out between 12 and 24 Å, and each sum is of the faded ones, though the chief couplings are given whole. Pairs that the crystal's symmetry relates have different couplings in this order, which no Heisenberg model on a rigid lattice would give. One cause may be that the order strains the cell, so that the pairs' lengths differ from those listed by up to 0.06 Å. The couplings are therefore averaged, and then add up to: Co +81.2 meV. In the model, parallel spins lie 203 meV per spin above this order, with the structure held.", "Cooled in UppASD, the model ends in a spiral or canted state, 4.5 meV per spin below this order. That gain is 10.0% of the cooled state's energy. In that state the Co–Co pairs at 3.36 Å that are parallel in this order have a mean cosine of +0.38, and the Co–Co pairs at 4.75 Å that are opposed in this order have a mean cosine of −0.37. That is for the averaged couplings. With those that were calculated, a small turn lowers this order's energy.", "In a classical Monte Carlo (UppASD) the cooled state orders at 109 K, against 346 K in mean field. Since that state isn't the collinear order that was calculated, neither of its temperatures is given as a value. Couplings from small turns may not hold so far from the calculated order, so they suggest only that turning some spins would lower it. In one direction its order has next to no stiffness, since its layers or chains are hardly coupled or since couplings cancel, and a lone layer or chain of such spins never quite orders. So the Monte Carlo's figure is only an estimate: the temperature at which the order spreads across the finite sample that was simulated, or across one of its layers. Whether and where the real crystal orders would depend on its anisotropy and on quantum fluctuations, which are left out.", "The response is on a k-mesh of 256 points, with a smearing of 0.1 eV.", "A metal's distant couplings converge slowly. In our test on 142 metals of up to 16 atoms, by the force theorem, a k-mesh 1.5 times as fine, with the couplings faded out by 36 Å, changed the mean-field temperature by a median 1%. It changed those stiffnesses and magnon speeds that we would give as values by a median 3%, and one in ten by over 14%, and it reversed the order's stability against small turns in 9 of the metals.", "The remaining notes are on the crystal's structure and ground state.", "DFT often gives a metal weak moments that the real one lacks, so this one's may not be real.", "In its magnetic order, a distortion strains the crystal by up to 0.5% and shifts atoms by up to 0.03 Å, which is averaged out in the structure that is given."]}, "run_times": {"this_property": ["r²SCAN single point (20 atoms, 48 k-points, spin-polarised, light settings): 87 s on 4 vCPUs (Intel Xeon).", "r²SCAN single point with exchange couplings (20 atoms, 256 k-points, spin-polarised): 15 min on 16 vCPUs (Intel Xeon).", "UppASD, classical Heisenberg Monte Carlo temperature scan with the model's ground state (8 spins and 5,400 couplings per cell, supercells of some thousands of spins): 9.1 min on 4 vCPUs (AMD EPYC).", "Together these used 4.8 vCPU-hours."]}}